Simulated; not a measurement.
{"formula": "Hf2TiAl", "space_group": "Pmma", "property": "Bader charges", "method": {"name": "r²SCAN, with Bader's analysis of the density", "program": "our DFT code", "known_error": "In our tests on over 100 crystals, our DFT code's and VASP's mean charges of an element differed by 0.01 e in the median, and by about 0.3 e at most, in perchlorates, where our DFT code's match a calculation with all the electrons."}, "notes": ["Sites are numbered by element in the order of the structure's list, and are given only where an element's atoms differ by 0.05 e or more.", "A Bader charge is not an oxidation state: in a salt it's usually smaller, and in an alloy it also counts how the atoms share the space.", "Our own script averages the atoms' charges, and gives any maximum of the density on a bond between two like atoms of a non-metal or metalloid to those atoms.", "Electrons between the atoms, as in an electride, count as an atom's unless the density has a maximum there.", "The values leave out spin–orbit coupling."], "structure": {"cell": {"a": 4.476, "b": 3.11, "c": 11.126}, "sites": [["Hf", "2e", 0.25, 0, 0.166], ["Hf", "2f", 0.25, 0.5, 0.6724], ["Ti", "2e", 0.25, 0, 0.4274], ["Al", "2f", 0.25, 0.5, 0.9357]], "relaxed_in": "r²SCAN", "starting_structure": "a calculated one from the Alexandria database"}, "values": {"mean_charges_e": {"Hf": 0.5, "Ti": -0.24, "Al": -0.76}, "charges_of_unlike_sites_e": {"Hf1": 0.67, "Hf2": 0.33}, "mean_basin_volumes_Å3": {"Hf": 19.6, "Ti": 18.5, "Al": 19.8}}, "ground_state": {"method": "r²SCAN", "program": "our DFT code", "energy_above_hull_meV_per_atom": 76, "magnetic_order": "none"}, "run_times": {"this_property": ["Our DFT code, r²SCAN single point with Bader charges (8 atoms, 576 k-points): 1.7 min on 4 vCPUs (Intel Xeon)."]}}